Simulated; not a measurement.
{"formula": "PoF4", "space_group": "I4_1/amd", "property": "relaxed structure and formation energy", "method": {"name": "r²SCAN", "program": "our DFT code", "known_error": "On oxides and halides in our tests, it missed measured formation enthalpies by 0.07 eV per atom and volumes by 1% on average."}, "notes": ["A learned potential took the relaxation's first steps, and DFT finished it. No distortion of lower symmetry was looked for, except any that an order of spins or orbitals brings, so the crystal may be unstable against one.", "The values with spin–orbit coupling rest on a further run, with no atom moved. All the others leave it out. In our tests on six compounds, our DFT code and VASP differed by 0.01 eV per atom on average in the coupling's effect on the formation energy.", "The hull is built from a list of measured and predicted phases of these elements, in the same method. Most of those were relaxed by a learned potential and then loosely by DFT, which in a few left the potential's cell as it was.", "Without spin–orbit coupling, which lowers free atoms of Tl, Pb, Bi and Po, the cohesive energy is too high.", "The density takes Po's mass number as 209.", "Nearly all the compounds of Po from which the hull is built are copies of like elements' compounds, so a missing competing phase is likelier than usual.", "Polonium has no stable isotope, so this crystal is radioactive.", "Without spin–orbit coupling, the gap in r²SCAN of a compound of Pb, Bi or Po can be far wider than the real one, as it is in PbTe and Bi₂Te₃.", "With spin–orbit coupling a gap in r²SCAN is usually too narrow, so it needn't be nearer the real one than the gap without."], "caution": "Some of these results are doubtful; see the notes after them.", "values": {"formation_energy_eV_per_atom": -2.294, "energy_above_hull_meV_per_atom": 51, "cohesive_energy_eV_per_atom": 3.43, "band_gap_eV": 4.77, "gap_is_direct": false, "least_direct_gap_eV": 4.89, "density_g_per_cm3": 6.65, "volume_Å3_per_atom": 14.24, "magnetic_order": "none", "formation_energy_with_spin_orbit_eV_per_atom": -2.122, "band_gap_with_spin_orbit_eV": 3.76, "least_direct_gap_with_spin_orbit_eV": 3.85, "dimensions_of_bonding": 3, "is_polar": false, "nearest_neighbours_Å": {"Po–F": 2.21}, "neighbours": {"Po": "8 F (4 at 2.21 and 4 at 2.29 Å)", "F": "2 Po at 2.21 and 2.29 Å (114° apart)"}, "shortest_distances_of_other_pairs_Å": {"Po–Po": 3.78}, "lowest_mixture_of_other_formulas": [{"formula": "Po4F15", "space_group": "R-3c", "share_of_atoms": 0.76, "formation_energy_eV_per_atom": -2.211, "structure_is_by_analogy": true}, {"formula": "PoF5", "space_group": "P1", "share_of_atoms": 0.24, "formation_energy_eV_per_atom": -1.965, "structure_is_by_analogy": true}], "energy_above_that_mixture_meV_per_atom": -142}, "structure": {"origin_choice": 2, "cell": {"a": 6.955, "c": 5.887}, "sites": [["Po", "4a", 0, 0.75, 0.125], ["F", "16h", 0, 0.062, 0.1939]], "relaxed_in": "r²SCAN", "before_relaxation": {"source": "a guess, made by putting other elements into another crystal's structure, with its cell estimated from like compounds, by learned potentials and a fit to DFT's volumes", "space_group": "I4_1/amd", "origin_choice": 2, "cell": {"a": 6.847, "c": 6.099}, "sites": [["Po", "4a", 0, 0.75, 0.125], ["F", "16h", 0, 0.0643, 0.1882]]}}, "notes_on_the_results": {"notes": ["Through its 8 F, Po shares edges with 4 Po.", "The formation energy is relative to simple cubic Po and F₂ molecules.", "The crystal lies 51 meV per atom above another structure of this formula, one built by analogy with a form of ZrF₄, in space group P2_1/c. That structure has a formation energy of −2.345 eV per atom and 14.1 Å³ per atom, and is listed with 20 atoms in its primitive cell. On its own mesh of k-points, that structure's gap is 4.5 eV in r²SCAN.", "The relaxed crystal is itself among the listed phases, one built by analogy with a form of PbF₄.", "No moments survive from a start with parallel spins.", "The band gap is indirect, from a point near k = (0.29, 0.29, 0) to a point near k = (0, 0, 0.2). The least direct gap lies at Γ. Here k is in the reciprocal axes of the conventional cell."]}, "run_times": {"relaxation_and_ground_state": ["The learned potential PET-MAD, first guess at the structure, which DFT may not use (10 atoms): 15 s on 4 vCPUs (AMD EPYC).", "Our DFT code, r²SCAN single point, 3 runs (10 atoms): from 2 s (45 k-points) to 22 s (4×4×4 k-mesh, spin-polarised) on 4 vCPUs, summing to 36 s.", "Our DFT code, r²SCAN relaxation (10 atoms, 4×4×4 k-mesh, 12 steps): 63 s on 4 vCPUs (Intel Xeon).", "Our DFT code, r²SCAN single point with band energies, 2 runs (10 atoms, 4×4×4 k-mesh): 14 s (bands at 26 k-points) and 21 s (bands at 62 k-points) on 4 vCPUs (Intel Xeon).", "Our DFT code, r²SCAN+SOC single point with band energies (10 atoms, 45 k-points, bands at 10 k-points): 18 s on 4 vCPUs (AMD EPYC).", "Our DFT code, r²SCAN+SOC single point with band energies (10 atoms, 45 k-points, with a search for the band edges over many further k-points): 47 s on 16 vCPUs (Intel Xeon).", "Together these used 24 vCPU-minutes."]}}